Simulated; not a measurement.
{"formula": "Sc2Te", "space_group": "Immm", "property": "electric field gradients and quadrupole couplings", "method": {"name": "r²SCAN", "program": "dft", "known_error": "In our tests on 74 crystals, none a known magnet or with a U, 83 quadrupole couplings lay typically 10% from the measured ones, but small ones can be far off, and in four salts with nearly degenerate d orbitals Fe's Mössbauer splittings were mostly 1.6 to 3 times too large."}, "notes": ["The gradients are for atoms at rest. Vzz is the tensor's principal value of largest size. A coupling is the size of eQVzz/h, for the isotope's tabulated quadrupole moment Q (Stone, IAEA, INDC(NDS)-0833, 2021). A site's number counts its element's sites in the structure's order.", "Spin–orbit coupling is left out, which can move the gradients at and beside Te. In our tests it moved some heavy elements' by next to nothing, and Bi's in Bi₂Se₃ by over half.", "The gradients are those of the magnetic state, whose order, uneven filling of the orbitals or slight distortion can give a site a gradient or an asymmetry that the structure's symmetry forbids. Where it makes a site's atoms differ, the largest is given. An NQR line leaves out the hyperfine field of that order, which would split it.", "The remaining notes are on the crystal's structure and ground state.", "r²SCAN can give a metal moments that are too large, or that the real one lacks, and can choose the wrong order."], "caution": "Some of these results are doubtful; see the notes after them.", "structure": {"cell": {"a": 3.748, "b": 5.947, "c": 13.01}, "sites": [["Sc", "4g", 0, 0.2584, 0], ["Sc", "4i", 0, 0, 0.3203], ["Te", "4j", 0.5, 0, 0.1439]], "relaxed_in": "r²SCAN", "starting_structure": "a calculated one from the Alexandria database"}, "values": {"sites": {"Sc1": {"Vzz_1e21_V_per_m2": -1.83, "asymmetry": 0.46, "Vzz_axis": "along b (towards a neighbouring Sc)", "isotope": "45Sc", "quadrupole_coupling_size_MHz": 9.75, "highest_NQR_line_MHz": 2.04}, "Sc2": {"Vzz_1e21_V_per_m2": 2.86, "asymmetry": 0.22, "Vzz_axis": "along b (towards a neighbouring Te)", "isotope": "45Sc", "quadrupole_coupling_size_MHz": 15.2, "highest_NQR_line_MHz": 3.25}, "Te": {"Vzz_1e21_V_per_m2": 8.26, "asymmetry": 0.75}}}, "ground_state": {"method": "r²SCAN", "program": "dft", "energy_above_hull_meV_per_atom": 54, "magnetic_order": "antiferromagnetic"}, "notes_on_the_results": {"notes": ["At Te, a coarser mesh of k-points may change the gradient by up to a quarter, or by 0.04 × 10²¹ V/m² where it is small.", "The remaining notes are on the crystal's structure and ground state.", "The crystal's relaxation began in space group C2/m with 6 atoms in the primitive cell, and ended within 0.03 Å of the higher symmetry of space group Immm.", "The crystal lies 54 meV per atom above another structure of this formula, one from the Materials Project in space group Pnma."]}, "run_times": {"this_property": ["r²SCAN single point with electric field gradients, 2 runs (12 atoms, spin-polarised): 38 s (400 k-points) and 70 s (735 k-points) on 16 vCPUs (AMD EPYC)."]}}